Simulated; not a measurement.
{"formula": "TbFe6Ga6", "space_group": "Immm", "property": "magnetic ground state among collinear orders", "method": {"name": "r²SCAN", "program": "our DFT code", "known_error": "On metals of V to Ni other than oxides and halides in our tests, it told rightly whether a magnet has a net moment or is an antiferromagnet in 82 of 96, made strong magnets' net moments 14% too large on average, and gave moments to 13 of 22 that have no magnetic order. Its competing phases and elements may have used one too. Put on one zero, their energies agreed within 0.13 meV per atom in nine of ten, but about one magnetic run in fifty ended in another state."}, "notes": ["The moments are spins alone, and a site's is that within a sphere whose radius is about 0.4 of its atom's shortest bond.", "A label such as Fe1 counts that element's sites, in the structure's order.", "The polarisation is averaged over about 0.1 eV.", "Moments that are too large can reverse the polarisation's sign, as they do in iron.", "Tb is calculated as trivalent, with its 4f electrons held in the core, so their moment and levels are left out. Its PAW file is pslibrary's, regenerated with an added f projector that was set by agreement with VASP.", "In our tests r²SCAN made most magnetic metals' net moments too large, a few by over half. A weak moment can be several times too large, and even a large one may not be real."], "caution": "Some of these results are doubtful; see the notes after them.", "values": {"magnetic_order_without_4f_moments": "ferromagnetic", "kind_of_order_is_decided_in_this_method": true, "net_moment_without_4f_moments_μB_per_formula_unit": 13.11, "magnetisation_without_4f_moments_T": 0.83, "site_moments_without_4f_moments_μB": {"Tb": -0.15, "Fe1": 2.46, "Fe2": 2.42, "Ga1": -0.06, "Ga2": -0.08, "Ga3": -0.09}, "spin_polarisation_at_fermi_level_percent_without_4f_moments": 45, "list_of_orders": [{"order": "parallel spins", "energy_meV_per_magnetic_atom": 0}, {"order": "spins opposed in none of the Fe1–Fe2 pairs at 2.49 Å, none of the Fe2–Fe2 pairs at 2.50 Å and half of the Fe1–Fe1 pairs at 4.15 Å", "energy_meV_per_magnetic_atom": 8.8}, {"order": "spins opposed in none of the Fe1–Fe2 pairs at 2.49 Å, none of the Fe2–Fe2 pairs at 2.50 Å and all of the Fe1–Fe1 pairs at 4.15 Å", "energy_meV_per_magnetic_atom": 26}, {"order": "spins opposed in all of the Fe1–Fe2 pairs at 2.49 Å, none of the Fe2–Fe2 pairs at 2.50 Å and all of the Fe1–Fe1 pairs at 4.15 Å", "energy_meV_per_magnetic_atom": 291}]}, "structure": {"cell": {"a": 5.009, "b": 8.564, "c": 8.62}, "sites": [["Tb", "2a", 0, 0, 0], ["Fe", "4h", 0, 0.2578, 0.5], ["Fe", "8k", 0.25, 0.25, 0.25], ["Ga", "4g", 0, 0.3337, 0], ["Ga", "4i", 0, 0, 0.346], ["Ga", "4j", 0.5, 0, 0.1887]], "relaxed_in": "r²SCAN", "starting_structure": "a calculated one from the Materials Project"}, "ground_state": {"method": "r²SCAN", "program": "our DFT code", "energy_above_hull_meV_per_atom": 0}, "notes_on_the_results": {"notes": ["By their coarse meshes of k-points, the list's energies can be several meV off.", "This is the lowest state found from 13 collinear starts. The list's distances and energies, per Fe, are from rougher runs with fewer k-points, on the structure relaxed from parallel spins. With the two compared states relaxed and with the full k-points, the best other state lies 7.5 meV per Fe higher. The list leaves out further states, from +126 up."]}}